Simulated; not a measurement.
{"film": "amorphous La₂Si₂O₇", "guest": "Sc", "method": "Plane-wave PAW DFT in our DFT code, at Γ, in fixed periodic cells with one added atom of the guest. Many starts were proposed by a learned potential, and r²SCAN found every structure here, with a cutoff of 330 eV, coarse grids and a held total spin. Energies are single points at those structures, with a free spin and the program's search for lower electronic states, in r²SCAN, r²SCAN+rVV10 and PBEsol at 570 eV, and in HSE06 and DD-PBE0 at 510 eV. (The cutoffs are smooth, and the program's warnings quote their upper ends, 10% higher.) Another method may prefer another site, spin or path than r²SCAN's. DD-PBE0 is PBE0 with 1/ε∞ of exact exchange, here 0.31. A full shell with a wide gap was tested for a magnetic state only in r²SCAN. There is no spin–orbit coupling, and no thermal or zero-point term. A cell's highest filled and lowest empty Kohn–Sham levels are given where they lie at the guest, shifted for its images, which can put them outside the gap.", "cells": "The film is modelled by 6 periodic cells, with no surface, which were chosen from 8 for a low energy, a wide gap and few dangling bonds. First the learned potential PET-MAD-S 1.6 quenched them from the melt at a median rate of about 70 K/ps, with springs to keep hot anions from pairing. r²SCAN, in an earlier build of our DFT code, then aged each by keeping whichever of over 100 local disturbances lowered it, and r²SCAN+rVV10 relaxed it to zero stress. This record uses 2 of them.", "check_against_measurements": "We found no measured energy of solution or charge level to check these against. Ten ions' bonds in silica, two silicate glasses and As₂Se₃ were a mean of 3.7% from those in X-ray absorption, and mostly too long, which missed our mark of 3%. The measured ions have compensating charges nearby, which these lack, and six are in a glass of another composition.", "known_errors": "Cells scatter by a median 0.14 eV, and in 10 trials another seed's first search moved the stablest energy by a mean of 0.15 eV (each about 6% of a typical one), and at worst by 0.65 eV. In cells four times as large, 9 energies at charge +1 moved by a mean of 0.02 eV (about 1%), 16 at +2 by 0.10 eV (2%), and 10 at higher charges by 0.25 eV (5%), and at worst by 0.53 eV. About a tenth of charged sites have a potential that is centred away from the guest, and can be further off. VASP's r²SCAN, at the same structures, differed from 21 energies of solution by a mean of 0.04 eV (1.5%). A search twice as hard found a site over 0.1 eV lower for 16 of 81 charges, and ended that much higher for 3. Real films have rarer and deeper sites, and other defects, than a few small cells do, and their density may differ.", "film_alone": {"atoms_in_a_cell": {"La": 20, "O": 70, "Si": 20}, "density_g_per_cm3": 4.71, "r²SCAN_permittivity_at_Γ_as_a_median_of_three_cells": {"static": 13.55, "optical": 3.24}, "gap_at_Γ_eV": {"r²SCAN": 4.78, "r²SCAN+rVV10": 4.72, "PBEsol": 4.19, "HSE06": 6.01, "DD-PBE0": 7.32}}, "definitions": "An energy of solution is that of moving one atom from its own crystal (hcp Sc, relaxed in each semilocal method on a dense mesh), or from the vacuum, to the lowest site found in a cell. Any electrons go to or from the middle of that method's gap. A real contact sets another Fermi level, and each eV higher adds the charge × 1 eV, so a negative energy needn't mean that the metal dissolves. A charge is the whole cell's, and needn't be the guest's oxidation state. Its images are corrected by Kumagai and Oba's scheme. Charges from 0 to +3 were tried. A learned potential relaxed over 100 starts in a cell, in its voids and its bonds, and at each charge r²SCAN relaxed the lowest few and some others. In cell 1 r²SCAN also started from low sites found there for Ru, In and Ga. In cell 2 r²SCAN also started from low sites found there for Au, Ru and Ni. The guest replaces no atom, so a slow reaction with the film could end lower. A charge has values only if r²SCAN leaves no loose electron, hole or spin in the film in at least half of the cells, though the film's own bonds may take up or give a pair of electrons. A level under 0 or over the gap lies in a band. Two of the film's atoms count as bonded up to 0.33 Å over their covalent radii's sum, unless both are Si, Ge, B or P and they share two or more N, O or C neighbours. A bond is listed as broken or made only if their distance also changes by over 0.5 Å, and a metal's contacts with metals, Si or Ge aren't listed.", "stablest_charge_at_mid-gap": {"r²SCAN": "+3", "r²SCAN+rVV10": "+3", "PBEsol": "+3", "HSE06": "+3", "DD-PBE0": "+3"}, "its_mean_energy_of_solution_eV": {"from_its_crystal": {"r²SCAN": -4.83, "r²SCAN+rVV10": -5.08, "PBEsol": -4.6}, "from_the_free_atom": {"r²SCAN": -8.84, "r²SCAN+rVV10": -9.28, "PBEsol": -9.13, "HSE06": -8.76, "DD-PBE0": -9.1}}, "references'_moments_μB": {"the_free_atom": 1.0, "an_atom_of_its_crystal": {"r²SCAN": 0.7, "r²SCAN+rVV10": 0.7, "PBEsol": 0.0}}, "mean_charge_levels_over_the_valence_edge_eV": {"r²SCAN": {"+3/+1": 3.65}, "r²SCAN+rVV10": {"+3/+1": 3.63}, "PBEsol": {"+3/+1": 3.22}, "HSE06": {"+3/+1": 4.41}, "DD-PBE0": {"+3/+1": 5.18}}, "methods_agree_on": {"the_stablest_charge": true, "the_sign_from_its_crystal": true, "the_sign_from_the_free_atom": true}, "by_charge": {"+1": {"mean_from_its_crystal_eV": {"r²SCAN": -2.31, "r²SCAN+rVV10": -2.54, "PBEsol": -2.36}, "mean_from_the_free_atom_eV": {"r²SCAN": -6.32, "r²SCAN+rVV10": -6.74, "PBEsol": -6.89, "HSE06": -5.95, "DD-PBE0": -6.05}, "r²SCAN_lowest_sites": {"cell 1": {"from_its_crystal_eV": -2.39, "charge_correction_in_that_eV": 0.15, "film's_bonds_changed": {"broken": {"La–O": 21, "Si–O": 1}, "made": {"La–O": 21}}, "neighbours_Å": "O 1.96, O 2.10, O 2.28, O 2.33, O 2.50, O 2.66, Si 2.88", "guest's_Bader_charge_e": 2.02, "cell's_moment_μB": 0, "highest_filled_level": {"over_the_film's_valence_edge_eV": 1.67, "share_on_the_guest": 0.17}, "atoms_within_3.6_Å_of_the_guest_xyz": "O -0.03 1.35 -1.42; O 0.94 0.60 1.77; O -2.02 -0.86 0.62; O -1.52 1.50 0.94; O 2.35 0.07 -0.82; O 0.30 -2.11 1.59; Si -0.38 -1.95 -2.08; Si -2.79 0.58 0.51; Si 2.42 0.19 2.21; O 2.81 -1.35 1.79"}, "cell 2": {"from_its_crystal_eV": -2.23, "charge_correction_in_that_eV": 0.18, "film's_bonds_changed": {"broken": {"La–O": 14, "Si–O": 2}, "made": {"La–O": 16, "Si–O": 1}}, "neighbours_Å": "O 1.99, O 2.02, O 2.06, O 2.09, O 2.42, O 2.44", "guest's_Bader_charge_e": 2.06, "cell's_moment_μB": 0, "highest_filled_level": {"over_the_film's_valence_edge_eV": 1.08, "share_on_the_guest": 0.01}, "atoms_within_3.6_Å_of_the_guest_xyz": "O 0.81 -0.88 -1.59; O 1.66 -0.30 1.11; O -0.84 -1.42 1.23; O -0.28 1.97 0.63; O -2.03 -0.35 -1.27; O 0.01 1.64 -1.81; Si 0.23 2.87 -0.73; La -0.61 -2.65 -1.83; Si -1.63 -1.14 2.64; O 1.38 -3.09 -0.30; La 3.10 -1.44 -0.62; O -1.80 0.44 2.98; La 1.56 2.18 2.30"}}}, "+2": {"mean_from_its_crystal_eV": {"r²SCAN": -3.26, "r²SCAN+rVV10": -3.52, "PBEsol": -3.09}, "mean_from_the_free_atom_eV": {"r²SCAN": -7.27, "r²SCAN+rVV10": -7.72, "PBEsol": -7.62, "HSE06": -6.91, "DD-PBE0": -7.12}, "r²SCAN_lowest_sites": {"cell 1": {"from_its_crystal_eV": -3.91, "charge_correction_in_that_eV": 0.29, "film's_bonds_changed": {"broken": {"La–O": 36}, "made": {"La–O": 36}}, "neighbours_Å": "O 2.02, O 2.13, O 2.15, O 2.17, O 2.17", "guest's_Bader_charge_e": 1.91, "cell's_moment_μB": 1.0, "guest's_Hirshfeld_moment_μB": 0.33, "atoms_within_3.6_Å_of_the_guest_xyz": "O -1.17 -1.12 1.21; O 0.78 1.52 1.27; O -0.78 -1.10 -1.67; O -1.61 1.27 -0.70; O 1.73 0.42 -1.25; La -0.49 -3.19 -0.52; Si -1.30 2.39 -1.82; La 0.66 -0.32 -3.34; O 0.06 3.16 -1.43; La 2.50 2.40 -0.34; Si 0.61 1.90 2.87; O 1.58 -1.37 2.89"}, "cell 2": {"from_its_crystal_eV": -2.61, "charge_correction_in_that_eV": 0.47, "film's_bonds_changed": {"broken": {"La–O": 23, "Si–O": 1}, "made": {"La–O": 23, "Si–O": 1}}, "neighbours_Å": "O 1.96, O 2.06, O 2.08, O 2.13, O 2.14, O 2.44", "guest's_Bader_charge_e": 2.06, "cell's_moment_μB": 1.0, "guest's_Hirshfeld_moment_μB": 0.03, "atoms_within_3.6_Å_of_the_guest_xyz": "O 0.71 -0.93 1.57; O -1.98 0.28 0.48; O -0.53 -1.35 -1.49; O 2.00 0.62 -0.39; O -0.03 1.29 -1.71; O -0.30 1.65 1.78; Si 1.59 1.05 -1.93; Si -1.82 0.93 1.95; Si 0.05 -2.87 -0.99; O -1.08 -2.87 0.29; O 1.63 -2.63 -0.54; La 2.91 -1.12 1.10; La -3.01 -1.61 -0.81; O 1.81 -0.05 -3.08"}}}, "+3": {"mean_from_its_crystal_eV": {"r²SCAN": -4.83, "r²SCAN+rVV10": -5.08, "PBEsol": -4.6}, "mean_from_the_free_atom_eV": {"r²SCAN": -8.84, "r²SCAN+rVV10": -9.28, "PBEsol": -9.13, "HSE06": -8.76, "DD-PBE0": -9.1}, "r²SCAN_lowest_sites": {"cell 1": {"from_its_crystal_eV": -5.43, "charge_correction_in_that_eV": 0.83, "film's_bonds_changed": {"broken": {"La–O": 36}, "made": {"La–O": 36}}, "neighbours_Å": "O 1.99, O 2.05, O 2.10, O 2.10, O 2.11", "guest's_Bader_charge_e": 2.11, "cell's_moment_μB": 0, "atoms_within_3.6_Å_of_the_guest_xyz": "O -0.83 -1.30 1.26; O -1.54 1.16 -0.69; O 0.83 1.46 1.26; O -0.62 -1.28 -1.55; O 1.73 0.26 -1.17; Si -1.22 2.26 -1.84; O 0.13 3.04 -1.44; La 0.78 -0.46 -3.32; Si 0.69 1.82 2.87; La 2.63 2.24 -0.35; La -0.33 -3.42 -0.49; Si -1.95 -2.20 2.02"}, "cell 2": {"from_its_crystal_eV": -4.23, "charge_correction_in_that_eV": 1.01, "film's_bonds_changed": {"broken": {"La–O": 24, "Si–O": 1}, "made": {"La–O": 21, "Si–O": 1}}, "neighbours_Å": "O 1.95, O 2.05, O 2.11, O 2.12, O 2.21, O 2.42", "guest's_Bader_charge_e": 2.07, "cell's_moment_μB": 0, "atoms_within_3.6_Å_of_the_guest_xyz": "O 0.69 -0.90 1.59; O -1.98 0.26 0.45; O 1.99 0.59 -0.40; O -0.04 1.25 -1.72; O -0.44 -1.50 -1.56; O -0.31 1.67 1.72; Si 1.59 1.02 -1.95; Si -1.82 0.94 1.92; Si 0.04 -2.82 -0.72; O -1.12 -2.80 0.44; O 1.63 -2.67 -0.39; La 2.91 -1.10 1.16; La -3.03 -1.60 -0.92; O 1.81 -0.09 -3.10"}}}}, "charges_with_no_value": {"0": "In r²SCAN an electron lies in the film, away from the guest, in most or all of the cells."}, "doubts": ["Some of these results are doubtful; see the notes after them."], "notes_on_the_results": {"doubts": ["At charge +2 in cell 2, in r²SCAN, r²SCAN+rVV10, PBEsol, HSE06 and DD-PBE0, an electron lies in the film, away from the guest.", "At charge +2 in cell 2, the film ends 0.59 eV lower in r²SCAN once the guest is taken out again, and that gain isn't counted.", "At charge +3 in cell 2, the film ends 0.59 eV lower in r²SCAN once the guest is taken out again, and that gain isn't counted."]}, "run_times": ["the guest's starting places, by geometry alone, 2 runs: 9 to 10 s each on 4 vCPUs (AMD EPYC 9755).", "relaxations with a learned potential, and not DFT, 16 runs (111 atoms): 6 to 34 s each on one shared H100.", "relaxations at each charge, in r²SCAN at the searches' cutoff, in our DFT code, 2 runs (111 atoms): 104 to 151 s each on one H100.", "relaxations at each charge, in r²SCAN at the searches' cutoff, in our DFT code, 8 runs (111 atoms): 226 to 1,413 s each on 4 vCPUs (AMD EPYC 9755).", "relaxations of the film with the guest taken out, in r²SCAN at the searches' cutoff, in our DFT code, 4 runs (110 atoms): 391 to 574 s each on 4 vCPUs (AMD EPYC 9755).", "single points in r²SCAN, with the search for lower states, in our DFT code, 4 runs (110 atoms): 147 to 268 s each on 8 vCPUs (AMD EPYC 9755).", "single points in r²SCAN, then r²SCAN+rVV10, then PBEsol, with the search for lower states, in our DFT code, 8 runs (110 to 111 atoms): 94 to 502 s each on 8 vCPUs (AMD EPYC, AMD EPYC 9755, Intel Xeon).", "single points in HSE06, then DD-PBE0, with the search for lower states, in our DFT code, 2 runs (110 atoms): 14 to 22 s each on one H200.", "single points in HSE06, then DD-PBE0, with the search for lower states, in our DFT code, 6 runs (111 atoms): 25 to 44 s each on one H100.", "the free atom in r²SCAN, in our DFT code (1 atoms): 70 s on 8 vCPUs (AMD EPYC).", "the free atom in r²SCAN+rVV10, in our DFT code (1 atoms): 98 s on 8 vCPUs (AMD EPYC).", "the free atom in PBEsol, in our DFT code (1 atoms): 54 s on 8 vCPUs (AMD EPYC).", "the free atom in HSE06, in our DFT code (1 atoms): 101 s on 8 vCPUs (AMD EPYC).", "the free atom in DD-PBE0, in our DFT code (1 atoms): 178 s on 8 vCPUs (AMD EPYC 9755).", "the guest's own crystal, relaxed in r²SCAN, in our DFT code (2 atoms): 36 s on 8 vCPUs (AMD EPYC).", "the guest's own crystal, relaxed in r²SCAN+rVV10, in our DFT code (2 atoms): 35 s on 8 vCPUs (AMD EPYC).", "the guest's own crystal, relaxed in PBEsol, in our DFT code (2 atoms): 18 s on 8 vCPUs (AMD EPYC)."]}